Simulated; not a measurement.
{"reaction": "As(NHtBu)3 → As(NHtBu)2 + NHtBu", "what": "Loss of NHtBu from tris(tert-butylamino)arsine as a radical, in the gas", "ligands": {"NHtBu": "tert-butylamido"}, "about": "Each species is calculated as one uncharged molecule in vacuum, in its lowest form found, whatever its form in a real solid, liquid or vapour. Molecules are chosen to fill series, and some have never been made.", "series": ["Loss of NHtBu from M(NHtBu)3 as a radical, in the gas", "Loss of X from AsX3 as a radical, in the gas", "Loss of NHtBu from As(NHtBu)Z2 as a radical, in the gas"], "method": {"program": "The DFT code, in Gaussian basis sets, with all electrons and scalar relativity (X2C).", "structures": "Shapes, conformers and spins were searched with the learned potential OrbMol-v2. The lowest few of each spin were then relaxed in PBE0-D3(BJ), which also gave the harmonic vibrations. That used x2c-TZVPPall on C and H, and the energies' basis on other atoms.", "energies": "Single points on those structures, each with a search for lower electronic states, in x2c-TZVPPall (quadruple zeta from K on) with added diffuse functions, and with no counterpoise correction. Open shells are unrestricted, and so is a singlet where that lowers it. Each species has the spin that is lowest in ωB97M-V, which is the main method. ωB97M(2) is a double hybrid.", "CCSD(T)": "On restricted Hartree–Fock orbitals, in x2c-TZVPPall, plus MP2's change on going to x2c-QZVPPall with added diffuse functions. Hf to Hg instead have cc-pwCVTZ-PP and cc-pwCVQZ-PP, with core potentials. The valence is correlated, with any shells just under it, and the rest is frozen. It isn't extrapolated to a complete basis.", "thermal_terms": "An ideal gas at 1 bar, of rigid rotors with PBE0-D3(BJ)'s unscaled harmonic vibrations. The entropy of modes under about 100 cm⁻¹ is damped by Grimme's formula. Only one conformer counts, so entropies and free energies of floppy molecules are rough. All the methods share these terms, and the spin–orbit shift.", "charges_and_bond_orders": "Intrinsic charges and spin populations come from the DFT code's own form of intrinsic atomic orbitals, and bond orders are Wiberg–Mayer indices in similar orbitals.", "spin_orbit_coupling": "Only degenerate radicals' first-order lowering is counted, from their PBE0 orbitals, or for a free atom from the DFT code's built-in PBE atom."}, "check_against_measurements": "This reaction counts as unchecked, as the check had too few cases like it. On 36 measured main-group bond enthalpies (nearly all to H, halogens or alkyls, and none of them to Ga or In), ωB97M-V is off by a mean of 10 kJ/mol (3.1%), and passes the marks that were set beforehand.", "check_of_the_search": "Of 139 random reactions that were searched again, with 2.5 times the effort and other random starts, 0 of 263 species and 2 of 32 saddles came out over 4 kJ/mol lower. The largest fall in a barrier was 41 kJ/mol (13%). The reaction enthalpies moved by a mean of 0.1 kJ/mol (0.04%). That leaves out 1 whose repeat hadn't ended.", "products_less_reactants": {"enthalpy_at_298_K_kJ_per_mol": {"ωB97M-V": 271.2, "PBE0-D3(BJ)": 259.5, "r²SCAN-D4": 245.2, "ωB97M(2)": 279.2, "CCSD(T)": 273.7}, "agreement": "The 5 values agree on its sign. They span 34 kJ/mol, or 13% of ωB97M-V's.", "its_parts_kJ_per_mol": {"ωB97M-V electronic energy": 283.0, "spin–orbit shift": 0.0, "PBE0-D3(BJ) zero-point energy": -13.5, "heating to 298 K": 1.8}, "PBE0-D3(BJ)_entropy_at_298_K_J_per_mol_K": 224, "ωB97M-V_Gibbs_energy_at_1_bar_kJ_per_mol": {"298 K": 205, "500 K": 157, "700 K": 110}, "D3(BJ)_dispersion's_part_of_PBE0's_value_kJ_per_mol": 24.1}, "the_broken_bond_in_PBE0-D3(BJ)": {"ligand": "NHtBu", "distances_Å": {"As–N": 1.857}, "bond_order": 0.89, "relaxed_force_constant_N_per_m": 265, "ligand's_intrinsic_charge_e": -0.3, "ligand's_Bader_charge_e": -0.48, "electronic_energy_to_part_the_unrelaxed_fragments_kJ_per_mol": 284, "their_relaxation_afterwards_kJ_per_mol": {"the rest": -7, "the ligand": -6}}, "ceilings_on_the_rate": {"method": "A rough ceiling, as no path was searched: the equilibrium constant, times the rate at which the two products would rejoin if every collision of hard spheres 5 Å across did so, and at most kT/h. A barrier to rejoining, a change of spin or the need to line up makes the real rate lower, perhaps by powers of ten. It's the forward rate alone, in the high-pressure limit, so a small molecule at a reactor's pressure can be far slower, and a surface far faster. The rates aren't checked against measurements, and an error of 10 kJ/mol changes one 8-fold at 300 °C. The methods share their entropies, whose error can be tenfold too, and isn't in the spread.", "200 °C": {"log10_of_the_rate_per_s": {"ωB97M-V": -8.3, "PBE0-D3(BJ)": -7.0, "r²SCAN-D4": -5.4, "ωB97M(2)": -9.2, "CCSD(T)": -8.6}, "spread_across_methods_in_powers_of_ten": 3.8, "in_ωB97M-V": {"set_by": "the products' parting", "ΔH_kJ_per_mol": 270, "log10_of_the_prefactor_of_exp(−ΔH/RT)_per_s": 21.5}}, "300 °C": {"log10_of_the_rate_per_s": {"ωB97M-V": -3.1, "PBE0-D3(BJ)": -2.0, "r²SCAN-D4": -0.7, "ωB97M(2)": -3.8, "CCSD(T)": -3.3}, "spread_across_methods_in_powers_of_ten": 3.1, "in_ωB97M-V": {"set_by": "the products' parting", "ΔH_kJ_per_mol": 269, "log10_of_the_prefactor_of_exp(−ΔH/RT)_per_s": 21.5}}, "400 °C": {"log10_of_the_rate_per_s": {"ωB97M-V": 0.6, "PBE0-D3(BJ)": 1.6, "r²SCAN-D4": 2.7, "ωB97M(2)": 0.0, "CCSD(T)": 0.4}, "spread_across_methods_in_powers_of_ten": 2.6, "in_ωB97M-V": {"set_by": "the products' parting", "ΔH_kJ_per_mol": 268, "log10_of_the_prefactor_of_exp(−ΔH/RT)_per_s": 21.4}}}, "species": [{"species": "As(NHtBu)3", "name": "tris(tert-butylamino)arsine", "formula": "C12H30AsN3", "spin": "singlet", "starts_relaxed": {"by the learned potential": 48, "by DFT, until clearly higher": 2}, "in_PBE0-D3(BJ)": {"bonds_to_the_centre": [{"ligand": "NHtBu", "count": 3, "distances_Å": {"As–N": 1.857}, "bond_order": 0.89, "relaxed_force_constant_N_per_m": 265, "ligand's_intrinsic_charge_e": -0.3}], "angles_degrees": {"N–As–N": [95]}, "centre's_charge_e": {"intrinsic": 0.88, "Bader": 1.45}, "dipole_moment_D": 0.67, "highest_filled_level_eV": -5.6, "orbital_gap_eV": 5.36, "zero_point_energy_kJ_per_mol": 1090.7, "entropy_at_298_K_J_per_mol_K": 621, "strongest_harmonic_infrared_bands_[cm⁻¹,km/mol]": [[622, 137], [1256, 285], [3038, 151], [3118, 344], [3134, 160]], "atoms_Å": "As 0.000 0.000 0.000; C 1.946 -2.620 -0.798; C 0.465 -2.588 -1.181; C -0.363 -3.243 -0.082; C 0.264 -3.346 -2.489; N -0.034 -1.229 -1.391; H 2.303 -3.645 -0.674; H 2.551 -2.140 -1.571; H 2.113 -2.088 0.142; H -1.422 -3.233 -0.346; H -0.243 -2.716 0.868; H -0.051 -4.277 0.072; H -0.789 -3.339 -2.773; H 0.597 -4.382 -2.393; H 0.838 -2.882 -3.295; H 0.405 -0.781 -2.188; C 2.880 1.284 -0.850; C 1.674 2.213 -0.786; C 1.794 3.279 -1.869; C 1.616 2.888 0.586; N 0.471 1.434 -1.081; H 2.818 0.504 -0.086; H 3.804 1.840 -0.681; H 2.937 0.801 -1.827; H 0.929 3.947 -1.850; H 2.690 3.885 -1.720; H 1.843 2.814 -2.855; H 0.747 3.547 0.653; H 2.512 3.486 0.773; H 1.538 2.142 1.381; H -0.352 2.021 -1.162; C -4.020 0.852 0.767; C -2.579 0.554 1.167; C -2.551 -0.673 2.082; C -1.996 1.754 1.902; N -1.822 0.352 -0.069; H -4.638 1.036 1.648; H -4.059 1.729 0.119; H -4.452 0.008 0.224; H -1.527 -0.901 2.389; H -3.145 -0.510 2.984; H -2.952 -1.547 1.563; H -2.566 1.965 2.809; H -2.018 2.639 1.262; H -0.960 1.571 2.196; H -2.236 -0.362 -0.657"}}, {"species": "As(NHtBu)2", "name": "bis(tert-butylamido)arsenic", "formula": "C8H20AsN2", "spin": "doublet", "⟨S²⟩_in_ωB97M-V": 0.754, "starts_relaxed": {"by the learned potential": 32, "by DFT, until clearly higher": 2}, "in_PBE0-D3(BJ)": {"bonds_to_the_centre": [{"ligand": "NHtBu", "count": 1, "distances_Å": {"As–N": 1.829}, "bond_order": 1.11, "relaxed_force_constant_N_per_m": 327, "ligand's_intrinsic_charge_e": -0.2}, {"ligand": "NHtBu", "count": 1, "distances_Å": {"As–N": 1.859}, "bond_order": 0.95, "relaxed_force_constant_N_per_m": 269, "ligand's_intrinsic_charge_e": -0.28}], "angles_degrees": {"N–As–N": [94]}, "centre's_charge_e": {"intrinsic": 0.47, "Bader": 0.91}, "centre's_intrinsic_spin_population": 0.77, "dipole_moment_D": 1.06, "highest_filled_level_eV": -4.68, "orbital_gap_eV": 3.05, "zero_point_energy_kJ_per_mol": 725.3, "entropy_at_298_K_J_per_mol_K": 513, "strongest_harmonic_infrared_bands_[cm⁻¹,km/mol]": [[1243, 114], [1267, 79], [3037, 73], [3122, 145], [3135, 89]], "atoms_Å": "As 0.000 0.000 0.000; C 0.623 0.585 3.083; C -0.504 1.432 2.504; C -1.646 1.522 3.511; C 0.017 2.836 2.188; N -1.014 0.784 1.306; H 0.273 -0.425 3.299; H 1.463 0.517 2.387; H 0.995 1.031 4.007; H -2.020 0.526 3.754; H -2.474 2.108 3.103; H -1.314 2.007 4.431; H 0.827 2.782 1.459; H 0.393 3.329 3.088; H -0.779 3.455 1.768; H -1.872 1.172 0.939; C -2.426 1.120 -3.233; C -1.205 1.263 -2.332; C -1.232 2.621 -1.646; C 0.067 1.137 -3.171; N -1.303 0.206 -1.311; H -2.430 0.144 -3.727; H -3.343 1.210 -2.649; H -2.426 1.887 -4.010; H -0.385 2.733 -0.966; H -2.152 2.742 -1.070; H -1.180 3.421 -2.386; H 0.117 1.913 -3.938; H 0.952 1.228 -2.536; H 0.104 0.165 -3.669; H -1.453 -0.687 -1.762"}}, {"species": "NHtBu", "name": "tert-butylaminyl radical", "formula": "C4H10N", "smiles": "CC(C)(C)[NH]", "spin": "doublet", "⟨S²⟩_in_ωB97M-V": 0.754}], "run_times": ["search over shapes, conformers and spins, with the learned potential OrbMol-v2, 3 runs (15 to 46 atoms): 44 to 441 s each on 4 vCPUs (AMD EPYC, Intel Xeon).", "PBE0-D3(BJ) relaxations and vibrations, in the DFT code, 2 runs (31 to 46 atoms): 432 to 814 s each on 16 vCPUs (AMD EPYC).", "single points in four functionals, with PBE0's charges and bond orders, in the DFT code, 2 runs (31 to 46 atoms): 132 to 397 s each on 16 vCPUs (AMD EPYC).", "PBE0-D3(BJ) relaxations and vibrations, in the DFT code (15 atoms): 48 s on 4 vCPUs (AMD EPYC).", "single points in four functionals, with PBE0's charges and bond orders, in the DFT code (15 atoms): 65 s on 4 vCPUs (AMD EPYC).", "CCSD(T) in a triple-zeta basis, and MP2 in a quadruple-zeta one, in the DFT code, 2 runs (31 to 46 atoms): 134 to 207 s each on one H200.", "CCSD(T) in a triple-zeta basis, and MP2 in a quadruple-zeta one, in the DFT code (15 atoms): 133 s on 16 vCPUs (AMD EPYC).", "PBE0-D3(BJ) single points of the two unrelaxed fragments, in the DFT code (31 atoms): 11 s on 16 vCPUs (AMD EPYC)."]}